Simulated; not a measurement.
{"formula": "KH", "space_group": "Fm-3m", "property": "relaxed structure and ground state", "method": {"name": "AM05", "program": "VASP 6.6.1", "in_general": "The crystal is relaxed with density functional theory in VASP, a plane-wave PAW code, using AM05, a GGA functional, with spin. DFT starts from a learned potential's guess (PET-MAD or PET-OMat) where that lies near the starting structure, and from the starting structure too where the guess goes far. A few collinear magnetic orders are tried wherever a moment survives, and the relaxation keeps the starting symmetry unless such an order lowers it. All this is at 0 K, for perfectly ordered crystals, without zero-point energy, spin–orbit coupling, a Hubbard U or long-range dispersion forces. VASP gives the energies, forces and stresses, and our own optimiser moves the atoms and the cell, with the stress corrected for the finite cutoff.", "caveats": ["H₂ and N₂ may have been run in smaller boxes in this functional, which moves their energies by about 4 and 3 meV per atom."]}, "values": {"volume_Å3_per_atom": 22.96, "density_g_per_cm3": 1.45, "formation_energy_eV_per_atom": -0.167, "band_gap_eV": 3.37, "least_direct_gap_eV": 3.37, "magnetic_order": "none"}, "structure": {"cell": {"a": 5.684}, "sites": [["K", "4a", 0, 0, 0], ["H", "4b", 0.5, 0.5, 0.5]], "relaxed_in": "AM05", "starting_structure": "a measured one from the Crystallography Open Database", "before_relaxation": {"space_group": "Fm-3m", "cell": {"a": 5.7}, "sites": [["K", "4a", 0, 0, 0], ["H", "4b", 0.5, 0.5, 0.5]]}}, "measured": ["Measured at an unlisted temperature: a = 5.700 Å (Wyckoff, Crystal Structures, volume 1, 1963; COD 9008653). The relaxed volume is 0.8% smaller."], "notes_on_the_results": {"notes": ["Relaxed KH: space group Fm-3m, 2 atoms in the primitive cell, 22.96 Å³ per atom, 1.45 g/cm³", "Neighbours: K has 6 H at 2.84 Å [KH₆ octahedron]. H has 6 K at 2.84 Å.", "Formation energy: −0.167 eV per atom, from bcc K (space group Im-3m) and H₂ molecules.", "Magnetism: no moments survive from a start with parallel spins.", "Band gap (AM05): 3.37 eV, direct, at L."]}, "run_times": {"this_calculation": ["VASP, AM05 single point (2 atoms, 5×5×5 k-mesh, spin-polarised, light settings): 8 s on 16 vCPUs (AMD EPYC).", "The learned potential PET-OMat, finite-difference Hessian to precondition DFT's relaxation, 2 runs (2 atoms): 8 to 10 s each on 4 vCPUs (Intel Xeon).", "VASP, AM05 relaxation, 2 runs (2 atoms, 3 steps): 17 s (432 k-points) and 23 s (5×5×5 k-mesh) on 16 vCPUs.", "VASP, AM05 single point with band energies (2 atoms, 6×6×6 k-mesh, bands at 55 k-points): 10 s on 16 vCPUs (AMD EPYC).", "Together these used 17 vCPU-minutes."]}}